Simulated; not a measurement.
{"formula": "Y7IrBr12", "space_group": "R-3", "property": "electric field gradients and quadrupole couplings", "method": {"name": "r²SCAN+rVV10", "program": "dft", "known_error": "These runs use's own PAW data, which differ from the ground state's."}, "notes": ["The gradients are for atoms at rest. Vzz is the tensor's principal value of largest size. A coupling is the size of eQVzz/h, for the isotope's tabulated quadrupole moment Q (Stone, IAEA, INDC(NDS)-0833, 2021). A site's number counts its element's sites in the structure's order.", "Spin–orbit coupling is left out, which can move the gradients at and beside Ir. In our tests it moved some heavy elements' by next to nothing, and Bi's in Bi₂Se₃ by over half.", "The remaining notes are on the crystal's structure and ground state.", "The ground state's two gaps alone don't show whether spin–orbit coupling has inverted the bands."], "caution": "Some of these results are doubtful; see the notes after them.", "structure": {"cell": {"a": 14.585, "c": 10.135}, "sites": [["Y", "3a", 0, 0, 0], ["Y", "18f", 0.0448, 0.1675, 0.3516], ["Ir", "3b", 0, 0, 0.5], ["Br", "18f", 0.018, 0.5871, 0.1596], ["Br", "18f", 0.0485, 0.1776, 0.8429]], "relaxed_in": "r²SCAN+rVV10", "starting_structure": "a guess, made by putting other elements into a known structure and scaling its cell"}, "values": {"sites": {"Y1": {"Vzz_1e21_V_per_m2": 0.7, "asymmetry": 0.0}, "Y2": {"Vzz_1e21_V_per_m2": -9.73, "asymmetry": 0.21}, "Ir": {"Vzz_1e21_V_per_m2": -1.21, "asymmetry": 0.0, "Vzz_axis": "along c", "isotope": "191Ir", "quadrupole_coupling_size_MHz": 23.9, "highest_NQR_line_MHz": 12.0}, "Br1": {"Vzz_1e21_V_per_m2": -9.79, "asymmetry": 0.92, "isotope": "79Br", "quadrupole_coupling_size_MHz": 73.1, "highest_NQR_line_MHz": 41.4}, "Br2": {"Vzz_1e21_V_per_m2": 4.14, "asymmetry": 0.17, "isotope": "79Br", "quadrupole_coupling_size_MHz": 30.9, "highest_NQR_line_MHz": 15.5}}}, "ground_state": {"method": "r²SCAN+rVV10", "program": "dft", "energy_above_hull_meV_per_atom": 3, "magnetic_order": "none"}, "notes_on_the_results": {"notes": ["By Löwdin's projections in the DFT code, Ir's d orbitals hold 7.82 electrons, and dxy + dx²−y² − (dxz + dyz)/2 − dz² is 0.00, with z along the axis of Vzz. These counts move charge from anions to cations, so they compare only between sites with like neighbours, and to about 0.03 electron. A positive imbalance makes Vzz more positive, but uneven p orbitals, which aren't counted, often outweigh it.", "The gradient at Ir is less sure than the known error says.", "Where the asymmetry is near 1, Vzz's sign and axis say little.", "The remaining notes are on the crystal's structure and ground state.", "In r²SCAN+rVV10, a gap as narrow as this crystal's is often half the real one, or less."]}, "run_times": {"this_property": ["r²SCAN+rVV10 single point with electric field gradients (20 atoms, 4×4×4 k-mesh): 23 s on 4 vCPUs (Intel Xeon).", "r²SCAN+rVV10 single point (20 atoms, 4×4×4 k-mesh): 26 s on 16 vCPUs (Intel Xeon).", "Together these used 8.5 vCPU-minutes."]}}